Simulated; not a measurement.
{"material": "HfO2 with Y on 3.12% of the cation sites and P on 3.12% of the cation sites, stress-free", "series": ["HfO2 with 1 Y on cation sites and 1 X on cation sites, in a cell of 32 formula units, stress-free: the element X changes", "Fluorite oxides with 1 Y on cation sites and 1 P on cation sites, in a cell of 32 formula units, stress-free: the host changes", "HfO2 with 1 X on cation sites and 1 P on cation sites, in a cell of 32 formula units, stress-free: the element X changes", "HfO2 with n Y on cation sites and n P on cation sites, in a cell of 32 formula units, stress-free: the number n changes"], "method": "Plane-wave PAW DFT in our DFT code, with static nuclei, in a neutral periodic cell of 32 formula units, Hf30YPO64. Structures were searched with the learned potential PET-MAD, which also proposed the steps, and relaxed on r²SCAN+rVV10's forces at the k-point (¼, ¼, ¼). Values in r²SCAN, PBEsol and LDA are each relaxed again in that functional, on its own lattice, and HSE06's are single points on the r²SCAN+rVV10 structures. Energies, gaps and charges are taken on four k-points that include Γ, after a search for lower electronic states, which also tries spin in the main method, and in the others if the gap is narrow. A gap is between the last filled and the first empty level there, a defect's included. The smooth cutoff is centred at 570 eV, or 510 eV in HSE06. The cell's edges are free and its angles held. The polar phase's long axis is a, its polar and spacer layers alternate along b, and its polar axis is c. Space groups are those of the pure oxides. The starting state was tested for a plateau by relaxing its atoms further, towards 0.001 eV/Å, and then its cell if they moved, and any fall of over 0.5 meV per formula unit was kept. The reversed states and any minimum on a route weren't tested so. The cations are in one fixed quasi-random arrangement. Coordinations are Hoppe's effective ones, with their weighted bond lengths. The dopants' and vacancies' sites aren't searched again in the reversed state, so it can differ in energy. Uniform reversal is a climbing elastic band on which the rows of anions along c are held in step, as is the ions' net shift along a and b. The atoms are otherwise free. A barrier is its top over the starting state. That top wasn't tested for a second unstable direction, so a lower way may lie beside it. The polarisation is half the charge that a reversal moves along c, by Berry phases. Those phases, and the images' and the reversed state's energies, are at (¼, ¼, ¼). The steepest slope is the field along c at which the band's own path would run downhill throughout. Nothing is relaxed in a field, so it only estimates the intrinsic coercive field. Real films switch by nuclei and moving walls, at lower fields. The free path holds no atoms, and its barrier depends on the cell's size. It was searched with PET-MAD, on which its way between the saddles rests. The other methods have only the saddle that is highest in the main one.", "known_errors": ["The checks against measurements give mean differences, for r²SCAN+rVV10 unless another method is named. Our marks were set beforehand. A value's is in brackets, and changes between compositions or stresses have to be within 50% of their size, with 80% going the right way.", "The polarisation by the tetragonal route, against spontaneous ones inferred from Y-doped HfO2 films: 12% off on 3 values (mark 20%). This met our marks.", "That polarisation, against √3 times the remanent one of (111) HfO2 films with Ce, Y or Zr: 2.1 times as large on 5 values (mark 20%); the changes are 46% off; 2 of 2 go the right way. This missed our marks. A remanent value counts only the part of a film that is polar and switches.", "The steepest slope of a uniform reversal's energy against its polarisation, on the route where it's least, against the coercive fields along c of (111) HfO2 films with Ce, Y or Zr: 7.7 times as large on 5 values (mark 50%). This missed our marks. Films switch by nuclei and moving walls.", "Barriers have no measured values. Other dopants weren't checked, nor the effects of vacancies or strain.", "VASP's r²SCAN+rVV10 differs by 4% on 22 barriers (of 74 meV per formula unit on average).", "In undoped crystals, on 24 barriers (of 106 meV per formula unit on average), the differences from the RPA are 5% for r²SCAN+rVV10, 7% for r²SCAN, 5% for PBEsol, 9% for LDA and 12% for HSE06.", "The free path is searched twice, the second time harder, and the lower sound one is kept. ", "Our DFT code warns that the Berry phases' mesh is coarse, but 2×2×4 k-points changed 15 polarisations by 0.3% at most.", "Another quasi-random arrangement of the dopants changed 48 uniform barriers by 11% on average, and 37 meV per formula unit at most."], "doubts": ["Some of these results are doubtful; see the notes after them."], "starting_state": {"r²SCAN+rVV10": {"a_b_c_A": [5.245, 5.026, 5.065], "volume_per_cation_site_A3": 33.38, "by_element": {"Y": {"coordination": 6.7, "bond_A": 2.262, "bader_charge_e": 2.25}, "Hf": {"coordination": 6.6, "bond_A": 2.125, "bader_charge_e": 2.73}, "P": {"coordination": 4.0, "bond_A": 1.57, "bader_charge_e": 3.83}, "O": {"coordination": 3.2, "bond_A": 2.09, "bader_charge_e": -1.38}}, "mean_anion_shifts_from_fluorite_A": {"tetragonal_along_a": 0.358, "polar_along_c": 0.258, "antipolar_along_c": 0.298}}, "gap_eV": {"r²SCAN+rVV10": 4.73, "HSE06": 5.89}}, "uniform_reversal": {"by the tetragonal structure": {"motion": "The threefold oxygens go back through their fluorite sites, and the same layers end polar.", "barrier_meV_per_formula_unit": {"r²SCAN+rVV10": 30.2, "HSE06": 27.6}, "polarisation_uC_per_cm2": {"r²SCAN+rVV10": 46.8, "r²SCAN": 44.7, "PBEsol": 47.3, "LDA": 50.0}, "steepest_slope_as_a_field_there_and_back_MV_per_cm": {"r²SCAN+rVV10": [27.8, 10.2], "r²SCAN": [28.1, 10.7]}, "reversed_state's_energy_meV_per_formula_unit": {"r²SCAN+rVV10": 5.5, "r²SCAN": 6.5, "PBEsol": 0.6, "LDA": -1.9}, "no_field": "In PBEsol and LDA the band takes another way, or is too irregular for one.", "r²SCAN+rVV10": {"tetragonal_minimum": "yes", "note": "A structure on the way lies below both polar states, so they're only metastable against it.", "anions'_mean_travel_against_the_cations_A": 0.508, "effective_charge_of_an_anion_over_that_travel_e": -1.92, "images": {"charge_switched_uC_per_cm2": [0.0, 2.6, 2.2, 8.3, 18.8, 30.5, 41.4, 52.5, 63.7, 73.0, 80.9, 87.5, 93.7], "energy_meV_per_formula_unit": [0.0, 18.5, 24.4, 30.2, 22.4, 3.1, -11.3, -4.3, 9.0, 13.8, 10.8, 8.2, 5.5], "largest_force_left_eV_per_A": 0.07}}, "top": {"r²SCAN+rVV10": {"a_b_c_A": [5.272, 5.034, 5.05], "volume_per_cation_site_A3": 33.5, "by_element": {"Y": {"coordination": 6.8, "bond_A": 2.264, "bader_charge_e": 2.26}, "Hf": {"coordination": 6.4, "bond_A": 2.118, "bader_charge_e": 2.73}, "P": {"coordination": 3.9, "bond_A": 1.611, "bader_charge_e": 3.74}, "O": {"coordination": 3.1, "bond_A": 2.087, "bader_charge_e": -1.37}}, "mean_anion_shifts_from_fluorite_A": {"tetragonal_along_a": 0.369, "polar_along_c": 0.211, "antipolar_along_c": 0.214}}, "gap_eV": {"r²SCAN+rVV10": 4.85, "HSE06": 6.02}}}, "with the layers changing roles": {"motion": "The spacer layers turn polar as the polar ones turn into spacers. Halfway is the Pbcn structure, or the tetragonal one where the antipolar shift vanishes.", "barrier_meV_per_formula_unit": {"r²SCAN+rVV10": 95.6, "r²SCAN": 62.0, "PBEsol": 89.4, "HSE06": 48.2}, "HSE06_along_the_band": {"about": "The r²SCAN+rVV10 top is image 6, where the start is 0. HSE06 was run on each inner image whose r²SCAN+rVV10 energy over the start is positive and exceeds 80% of HSE06's at that top, and its highest counts as its top. Its own path wasn't relaxed.", "energy_by_image_meV_per_formula_unit": {"2": 18.7, "3": 35.1, "4": 44.9, "5": 48.2, "6": 39.6, "7": 35.1, "8": 29.3, "9": 29.6, "10": 21.9, "11": 30.3, "12": 29.2, "13": 35.5, "14": 36.6, "15": 31.1, "16": 18.6}}, "another_way": "In r²SCAN+rVV10 this band keeps an antipolar shift halfway, as the Pbcn structure does. A second band to the same state, begun by the tetragonal structure, has a barrier of 39.1 meV per formula unit. So this route's other values aren't for the lowest way to that state.", "polarisation_uC_per_cm2": {"r²SCAN+rVV10": 44.0, "r²SCAN": 42.1, "PBEsol": 44.5, "LDA": 46.9}, "steepest_slope_as_a_field_there_and_back_MV_per_cm": {"r²SCAN+rVV10": [18.3, 16.9], "r²SCAN": [14.2, 16.3], "PBEsol": [16.9, 18.8]}, "reversed_state's_energy_meV_per_formula_unit": {"r²SCAN+rVV10": 4.8, "r²SCAN": 3.0, "PBEsol": 3.9, "LDA": 4.7}, "no_field": "In LDA the band takes another way, or is too irregular for one.", "antipolar_shift_near_halfway_A": {"r²SCAN+rVV10": 0.36, "r²SCAN": 0.37, "PBEsol": 0.37, "LDA": 0.01}, "r²SCAN+rVV10": {"anions'_mean_travel_against_the_cations_A": 0.477, "effective_charge_of_an_anion_over_that_travel_e": -1.92, "images": {"charge_switched_uC_per_cm2": [0.0, 6.4, 13.0, 19.8, 26.6, 32.8, 43.0, 42.4, 43.3, 50.1, 52.1, 51.4, 55.3, 60.9, 66.7, 73.2, 80.4, 87.9], "energy_meV_per_formula_unit": [0.0, 9.4, 32.2, 57.0, 76.4, 89.2, 95.6, 88.5, 81.1, 81.6, 78.1, 78.0, 78.0, 76.1, 68.8, 54.4, 33.9, 13.6, 4.8], "largest_force_left_eV_per_A": 0.07}}, "top": {"r²SCAN+rVV10": {"a_b_c_A": [5.644, 4.939, 5.182], "volume_per_cation_site_A3": 36.11, "by_element": {"Y": {"coordination": 5.8, "bond_A": 2.216, "bader_charge_e": 2.26}, "Hf": {"coordination": 5.7, "bond_A": 2.078, "bader_charge_e": 2.73}, "P": {"coordination": 3.9, "bond_A": 1.586, "bader_charge_e": 3.77}, "O": {"coordination": 2.7, "bond_A": 2.047, "bader_charge_e": -1.38}}, "mean_anion_shifts_from_fluorite_A": {"tetragonal_along_a": 0.568, "polar_along_c": 0.027, "antipolar_along_c": 0.379}}, "gap_eV": {"r²SCAN+rVV10": 4.8, "HSE06": 5.92}}}, "across the cation planes": {"motion": "The threefold oxygens go on through a plane of cations, by the Pbcm structure. That moves charge the opposite way to the other two routes.", "barrier_meV_per_formula_unit": {"r²SCAN+rVV10": 172.6, "r²SCAN": 184.5, "PBEsol": 171.4, "LDA": 168.1, "HSE06": 202.7}, "polarisation_uC_per_cm2": {"r²SCAN+rVV10": 74.3, "r²SCAN": 75.6, "PBEsol": 74.0, "LDA": 73.7}, "steepest_slope_as_a_field_there_and_back_MV_per_cm": {"r²SCAN+rVV10": [35.1, 40.1], "r²SCAN": [35.6, 39.5], "PBEsol": [32.7, 36.1], "LDA": [31.7, 34.1]}, "reversed_state's_energy_meV_per_formula_unit": {"r²SCAN+rVV10": 4.0, "r²SCAN": 4.1, "PBEsol": 3.2, "LDA": 2.9}, "r²SCAN+rVV10": {"anions'_mean_travel_against_the_cations_A": 0.75, "effective_charge_of_an_anion_over_that_travel_e": -2.06, "images": {"charge_switched_uC_per_cm2": [0.0, 7.4, 18.3, 30.8, 52.3, 76.9, 103.2, 122.8, 133.6, 142.4, 148.5], "energy_meV_per_formula_unit": [0.0, 11.8, 82.2, 86.4, 141.8, 172.5, 136.6, 81.0, 82.1, 14.0, 4.0], "largest_force_left_eV_per_A": 0.04}}, "top": {"r²SCAN+rVV10": {"a_b_c_A": [5.261, 4.968, 4.989], "volume_per_cation_site_A3": 32.6, "by_element": {"Y": {"coordination": 6.4, "bond_A": 2.258, "bader_charge_e": 2.23}, "Hf": {"coordination": 6.1, "bond_A": 2.111, "bader_charge_e": 2.72}, "P": {"coordination": 3.9, "bond_A": 1.561, "bader_charge_e": 3.85}, "O": {"coordination": 2.9, "bond_A": 2.067, "bader_charge_e": -1.37}}, "mean_anion_shifts_from_fluorite_A": {"tetragonal_along_a": 0.35, "polar_along_c": 0.637, "antipolar_along_c": 0.636}}, "gap_eV": {"r²SCAN+rVV10": 4.38, "HSE06": 5.47}}}}, "easiest_uniform_route": {"r²SCAN+rVV10": "by the tetragonal structure", "HSE06": "by the tetragonal structure", "note": "r²SCAN+rVV10 counts the second band with the layers changing roles. The other methods have only the first bands."}, "lowest_free_path_found": {"search": "PET-MAD relaxed 14 paths, towards 3 reversed states. The one that was kept, by its r²SCAN+rVV10 top, began as the route by the tetragonal structure, taken as a moving front. It has 1 high summit in PET-MAD, of which r²SCAN+rVV10 refined 1. No path began from the second, lower band with the layers changing roles, which might have led to a lower one.", "barrier_meV_per_formula_unit": {"r²SCAN+rVV10": 22.9, "r²SCAN": 24.3, "PBEsol": 17.3, "LDA": 13.4, "HSE06": 25.9}, "note": "Its rows of oxygen are in step at its top, as at a saddle of uniform reversal, though a single atom can lead the motion there. That top is lower than the bands above found.", "PET-MAD": {"deepest_well_on_the_way_under_both_polar_states_meV_per_formula_unit": 15}, "r²SCAN+rVV10": {"barrier_eV_per_cell": 0.73, "rows_of_oxygen_at_the_top": {"under a fifth of the way": 8, "on their way": 0, "over four fifths of the way": 0}}, "top": {"r²SCAN+rVV10": {"a_b_c_A": [5.255, 5.017, 5.052], "volume_per_cation_site_A3": 33.29, "by_element": {"Y": {"coordination": 6.8, "bond_A": 2.253, "bader_charge_e": 2.25}, "Hf": {"coordination": 6.6, "bond_A": 2.124, "bader_charge_e": 2.73}, "P": {"coordination": 4.0, "bond_A": 1.634, "bader_charge_e": 3.61}, "O": {"coordination": 3.2, "bond_A": 2.095, "bader_charge_e": -1.37}}, "mean_anion_shifts_from_fluorite_A": {"tetragonal_along_a": 0.37, "polar_along_c": 0.252, "antipolar_along_c": 0.275}}, "gap_eV": {"r²SCAN+rVV10": 4.42, "HSE06": 5.54}}}, "changes": {"from": "HfO2, stress-free", "the barrier to uniform reversal by the tetragonal structure, in meV per formula unit": {"r²SCAN+rVV10": -55.4, "HSE06": -52.6, "methods_agree_on_the_sign": "yes among these, but there is no value in r²SCAN"}, "the barrier to uniform reversal with the layers changing roles, in meV per formula unit": {"r²SCAN+rVV10": 2.8, "r²SCAN": -3.5, "PBEsol": -0.9, "HSE06": -3.8, "methods_agree_on_the_sign": "no among these, but there is no value in LDA"}, "the barrier to uniform reversal across the cation planes, in meV per formula unit": {"r²SCAN+rVV10": 4.9, "r²SCAN": 2.5, "PBEsol": 0.9, "LDA": 1.9, "HSE06": 2.6, "methods_agree_on_the_sign": "too close to tell"}, "the barrier on the lowest free path found, in meV per formula unit": {"r²SCAN+rVV10": -38.0, "r²SCAN": -41.1, "PBEsol": -42.7, "LDA": -46.3, "methods_agree_on_the_sign": "yes", "note": "The two paths lead to different reversed states, by different routes, which the methods can rank differently. The two paths differ in kind, as only one has its rows in step at its top."}, "the polarisation that reverses by the tetragonal structure, in μC/cm²": {"r²SCAN+rVV10": -7.1, "r²SCAN": -7.5, "PBEsol": -7.1, "LDA": -6.9, "methods_agree_on_the_sign": "yes"}, "the polarisation that reverses across the cation planes, in μC/cm²": {"r²SCAN+rVV10": 6.1, "r²SCAN": 6.3, "PBEsol": 6.3, "LDA": 6.3, "methods_agree_on_the_sign": "yes"}}, "r²SCAN+rVV10_structure_at_the_top_by_the_tetragonal_structure": {"cell_A": [[10.544, 0.0, 0.0], [0.0, 10.068, 0.0], [0.0, 0.0, 10.099]], "fractional_positions": {"Y": "0.0119 0.0037 0.0047", "Hf": "0.0150 0.0122 0.5047; 0.9828 0.2442 0.2552; 0.9867 0.2425 0.7536; 0.0182 0.4998 0.0127; 0.0097 0.5165 0.5013; 0.9773 0.7543 0.2622; 0.9872 0.7413 0.7544; 0.2364 0.0083 0.2524; 0.2352 0.0022 0.7524; 0.2602 0.2416 0.9999; 0.2651 0.2410 0.5043; 0.2314 0.5070 0.7537; 0.2742 0.7406 0.0030; 0.2585 0.7401 0.4917; 0.5101 0.0093 0.0003; 0.5101 0.0034 0.4992; 0.4902 0.2488 0.2582; 0.4836 0.2421 0.7553; 0.5209 0.5081 0.9982; 0.5191 0.5011 0.5058; 0.4951 0.7496 0.2448; 0.4820 0.7402 0.7437; 0.7359 0.0145 0.2488; 0.7355 0.0070 0.7537; 0.7648 0.2441 0.0023; 0.7646 0.2422 0.5071; 0.7371 0.5090 0.2548; 0.7387 0.5098 0.7543; 0.7680 0.7456 0.9970; 0.7560 0.7495 0.5044", "P": "0.2414 0.4970 0.2638", "O": "0.1411 0.1446 0.1346; 0.1123 0.1523 0.3827; 0.1373 0.1418 0.6281; 0.1204 0.1520 0.8753; 0.0645 0.4002 0.1805; 0.1836 0.4284 0.3991; 0.0706 0.4064 0.6700; 0.1811 0.4097 0.9301; 0.1844 0.5955 0.1500; 0.0982 0.6606 0.3844; 0.1377 0.6418 0.6261; 0.1123 0.6435 0.8865; 0.0868 0.8884 0.1773; 0.1770 0.9133 0.4271; 0.0676 0.9065 0.6732; 0.1837 0.8984 0.9161; 0.3879 0.1305 0.1291; 0.3613 0.1098 0.3785; 0.3855 0.1116 0.6256; 0.3613 0.1095 0.8777; 0.3133 0.3817 0.1938; 0.4271 0.3424 0.4344; 0.3173 0.3454 0.6784; 0.4268 0.3461 0.9309; 0.4197 0.6406 0.1018; 0.3379 0.5969 0.3402; 0.3841 0.6095 0.6087; 0.3635 0.6093 0.8655; 0.3318 0.8615 0.1621; 0.4207 0.8401 0.4158; 0.3196 0.8451 0.6629; 0.4271 0.8499 0.9101; 0.6355 0.1512 0.1331; 0.6091 0.1428 0.3825; 0.6353 0.1421 0.6323; 0.6082 0.1450 0.8828; 0.5664 0.4130 0.1763; 0.6769 0.4011 0.4217; 0.5691 0.4070 0.6787; 0.6807 0.4069 0.9226; 0.6547 0.6442 0.1295; 0.6006 0.6375 0.3766; 0.6366 0.6393 0.6254; 0.6140 0.6469 0.8733; 0.5756 0.9108 0.1644; 0.6670 0.9001 0.4083; 0.5714 0.9006 0.6618; 0.6731 0.9078 0.9186; 0.8800 0.1195 0.1336; 0.8589 0.1128 0.3821; 0.8877 0.1117 0.6291; 0.8566 0.1168 0.8736; 0.8201 0.3567 0.1660; 0.9272 0.3528 0.4228; 0.8207 0.3487 0.6721; 0.9317 0.3468 0.9222; 0.9032 0.6190 0.1345; 0.8527 0.6147 0.3865; 0.8867 0.6111 0.6331; 0.8632 0.6027 0.8849; 0.8267 0.8613 0.1590; 0.9149 0.8602 0.4193; 0.8188 0.8497 0.6654; 0.9164 0.8450 0.9048"}}, "notes_on_the_results": {"doubts": ["In r²SCAN, the top of the route by the tetragonal structure didn't settle, so it has no value there.", "The free path reaches the same state as the route by the tetragonal structure over a lower top whose rows are also in step, so that band's barrier may be only an upper bound. The rest of the free path needn't be uniform, though.", "In LDA the band with the layers changing roles settled on another way than in r²SCAN+rVV10, so its top (37.6 meV per formula unit) isn't counted as this route's barrier."]}, "run_times": ["tighter r²SCAN+rVV10 relaxations of the phases in our DFT code, 15 runs (96 atoms): 67 to 295 s each on 8 vCPUs (AMD EPYC 9755).", "one route's r²SCAN+rVV10 relaxations and elastic bands in our DFT code, with starts and steps from PET-MAD, 5 runs (96 atoms): 926 to 3,972 s each on 8 vCPUs (AMD EPYC 9755).", "a search for paths with PET-MAD, and its r²SCAN+rVV10 saddles in our DFT code, 2 runs (96 atoms): 920 to 1,700 s each on 16 vCPUs (Intel Xeon 6975P-C, Intel Xeon Platinum 8488C).", "r²SCAN+rVV10 single points in our DFT code, with a search for lower electronic states and Bader charges (96 atoms): 2,067 s on 8 vCPUs (AMD EPYC 9755).", "the phases, bands and saddle relaxed again in r²SCAN, in our DFT code, with steps from PET-MAD (96 atoms): 8,067 s on 8 vCPUs (AMD EPYC 9755).", "tighter r²SCAN relaxations of the phases in our DFT code (96 atoms): 320 s on 8 vCPUs (AMD EPYC 9755).", "r²SCAN single points in our DFT code, with a search for lower electronic states (96 atoms): 1,022 s on 8 vCPUs (AMD EPYC 9755).", "the phases, bands and saddle relaxed again in PBEsol, in our DFT code, with steps from PET-MAD (96 atoms): 4,105 s on 8 vCPUs (AMD EPYC 9755).", "tighter PBEsol relaxations of the phases in our DFT code (96 atoms): 310 s on 8 vCPUs (AMD EPYC 9755).", "PBEsol single points in our DFT code, with a search for lower electronic states (96 atoms): 255 s on 8 vCPUs (AMD EPYC 9755).", "the phases, bands and saddle relaxed again in LDA, in our DFT code, with steps from PET-MAD (96 atoms): 4,691 s on 8 vCPUs (AMD EPYC 9755).", "tighter LDA relaxations of the phases in our DFT code (96 atoms): 182 s on 8 vCPUs (AMD EPYC 9755).", "LDA single points in our DFT code, with a search for lower electronic states (96 atoms): 184 s on 8 vCPUs (AMD EPYC 9755).", "HSE06 single points in our DFT code, with a search for lower electronic states, 2 runs (96 atoms): 83 to 135 s each on one H100.", "r²SCAN+rVV10 single points in our DFT code, with a search for lower electronic states and Berry phases (96 atoms): 3,550 s on 8 vCPUs (AMD EPYC 9755).", "r²SCAN single points in our DFT code, with a search for lower electronic states and Berry phases (96 atoms): 3,568 s on 8 vCPUs (AMD EPYC 9755).", "PBEsol single points in our DFT code, with a search for lower electronic states and Berry phases (96 atoms): 888 s on 8 vCPUs (AMD EPYC 9755).", "LDA single points in our DFT code, with a search for lower electronic states and Berry phases (96 atoms): 741 s on 8 vCPUs (AMD EPYC 9755).", "r²SCAN+rVV10 single points in our DFT code, with a search for lower electronic states, 3 runs (96 atoms): 290 to 422 s each on 8 vCPUs (AMD EPYC 9755)."]}